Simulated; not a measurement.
{"step": "Si–H → H in one of that atom's back bonds", "site": "a dangling bond on Si, backed by three Si (a model of the Pb1 centre)", "place": "1.0 Å into the Si from interface 1, Si(001) under SiO₂", "stack": "SiO₂ on Si(001) (model 3)", "series": ["H that leaves one passivated site, to end in a back bond (at H109, a dangling bond on Si, backed by three Si (a model of the Pb1 centre)) in a stack of SiO₂ on Si(001) (model 3), by the charge", "the step X–H → H in one of that atom's back bonds (X is the site's own atom), at the dangling bonds in a stack of SiO₂ on Si(001) (model 3)", "X–H → H in one of that atom's back bonds (X is the site's own atom), at the dangling bond that H109 leaves in a stack of SiO₂ on Si(001) (model 3), and in stacks of the same bonding, by the channel's share of Ge"], "model": "The clean cell has 208 atoms and is 10.9 × 10.9 Å in the plane. It repeats 18 Å of Si and 12 Å of amorphous SiO₂, with no vacuum. In the plane the Si has r²SCAN's lattice constant (a = 5.444 Å). The film is one small, fully bonded network of about 2.2 g/cm³, which stands in for the glass. The channel's atoms with one, two and three bonds to O number 2, 5 and 2 at interface 1, and 2, 5 and 0 at interface 2. The cell is one of 48 networks that were annealed by switching bonds under a model of springs, with six H atoms on chosen sorts of site. The learned potential PET-MAD relaxed the lowest, and r²SCAN chose among eight for a low energy, a clean gap, a small field in the channel and a usual density. The cell was aged until 47 anneals and pushes with PET-MAD proposed nothing that r²SCAN put 0.01 eV lower. r²SCAN then relaxed its atoms and its period. A real interface has many local structures, and this is only one. The disorder of so small a cell leaves a built-in field of about 0.5 V/nm in the film, in HSE06, which shifts its levels with depth.", "method": "Plane-wave PAW DFT in our DFT code, with waves that fade out about a cutoff of 510 eV and end at 561, the one k-point (¼, ¼, ¼) and 0.01 eV of Gaussian smearing. A model of springs sketched routes for this step, with its possible partners and the sides from which they meet. PET-MAD and another learned potential followed those, and proposed 4 routes. The meta-GGA r²SCAN took a single point at each one's top, and relaxed the ends of each, with all atoms free in a fixed lattice. It ran a climbing-image nudged elastic band of five inner images on 1 of them. The screened hybrid HSE06 then relaxed that route's ends and band again. The values in the double range-separated hybrid HISS are single points on HSE06's structures. The values in the GGA RPBE are single points on r²SCAN's structures. The periodic images of each stage's fitted dipole are removed by this study's own model of layered dielectrics. Every functional's start, top and end were solved with a search for lower electronic states. This is one step at one site of one model, and another mechanism can be lower. The energies have no vibrations, tunnelling or temperature.", "known_errors": "Against 10 measured activation energies of H₂'s reaction with dangling bonds and of the H's loss, with zero-point terms, HSE06 was 0.35 eV off on average (16% of their size). That missed our marks, but beat predicting no change between like cases. The others' mean misses were: HISS 0.36 eV (17%), r²SCAN 0.39 eV (18%). At the Si and Ge of a channel, its barriers counted from H₂ in the gas were on average 0.33 eV too low (21%), and its energies to free an H atom 0.48 eV too high (18%). Some of the measured barriers count from H₂ dissolved in the oxide, which could move that first error by 0.1 eV (6%) either way. Those are all in Si, SiGe, SiC or SiO₂, and no other material's, passivant's or step's energy was checked. In 162 cases drawn at random, a wider search from another seed found a top over 0.1 eV lower in r²SCAN for 11, by up to 1.05 eV (65% of its barrier). In 124 cases, VASP's r²SCAN barrier on the same structures differed by 0.01 eV on average (0.9%).", "conventions": "The reaction energy is the end's less the start's. Each is this route's own local minimum, with the reactants or the products side by side, and their lowest form can lie well under it. Atoms keep their numbers in the clean stack, but for added ones and the site's own H, which follow those, and z runs across the layers. Each near atom is given in one periodic image, so a bond may cross the cell's edge. An IAO charge is an atom's charge in our DFT code's intrinsic atomic orbitals.", "bonds_in_HSE06": {"broken": ["Si97–Si102"], "formed": ["Si97–H209"]}, "barrier_eV": {"HSE06": 1.94, "HISS": 2.1, "r²SCAN": 1.91, "RPBE": 1.8}, "reverse_barrier_eV": {"HSE06": 0.05, "HISS": 0.1, "r²SCAN": 0.04, "RPBE": 0.03}, "reaction_energy_eV": {"HSE06": 1.89, "HISS": 2.0, "r²SCAN": 1.87, "RPBE": 1.78}, "agreement_of_the_functionals": {"spread_of_the_barrier": "0.30 eV, or 15% of HSE06's barrier", "all_give_the_reaction_energy_one_sign": true}, "paths": {"HSE06": {"distance_along_it_angstrom": [0.0, 0.38, 0.85, 1.33, 1.81, 2.14, 2.45], "uncorrected_energy_eV": [0.0, 0.07, 0.53, 1.51, 1.94, 1.91, 1.89], "lengths_angstrom": {"Si97–Si102": [2.33, 2.31, 2.3, 2.52, 2.87, 3.06, 3.15], "Si97–H209": [2.99, 2.79, 2.36, 1.95, 1.67, 1.58, 1.56]}}, "r²SCAN": {"distance_along_it_angstrom": [0.0, 0.38, 0.91, 1.35, 1.84, 2.17, 2.46], "uncorrected_energy_eV": [0.0, 0.07, 0.63, 1.52, 1.91, 1.88, 1.87], "lengths_angstrom": {"Si97–Si102": [2.34, 2.31, 2.32, 2.55, 2.9, 3.08, 3.14], "Si97–H209": [2.99, 2.79, 2.29, 1.93, 1.66, 1.58, 1.57]}}}, "hydrogen's_vibrations_in_r²SCAN": {"moving_atoms_with_all_others_held": ["H209"], "harmonic_modes_per_cm": {"start": [604, 665, 2251], "top": [649, 789, 1793], "end": [701, 803, 1871]}, "note": "The top's unstable mode needs atoms that are held here, so it isn't among these, and the top's zero-point term keeps a mode too many.", "zero_point_energy_to_add_eV": {"barrier": {"H": -0.018, "D": -0.013}, "reverse_barrier": {"H": -0.009, "D": -0.006}, "reaction_energy": {"H": -0.009, "D": -0.006}}}, "rates": {"about": "Estimates as (kT/h) exp(−barrier/kT), with any zero-point term above, and with no entropy or tunnelling. They are for atoms that already lie as at that end, so the supply of a reactant isn't in them. A barrier under 0.15 eV has none, nor has a path with no top between its ends, or an end that is held or that lies over a dip. The isotope ratio is from the harmonic partition functions of the modes above. An error of 0.1 eV is a factor of 18 at 125 °C, and of 6 at 400 °C.", "forward at 125 °C": {"log10_per_second": {"HSE06": -11.4, "HISS": -13.4, "r²SCAN": -11.0, "RPBE": -9.6}, "spread_in_decades": 3.8, "rate_over_that_with_D_for_every_moving_H": 1.2}, "forward at 400 °C": {"log10_per_second": {"HSE06": -1.2, "HISS": -2.4, "r²SCAN": -1.0, "RPBE": -0.2}, "spread_in_decades": 2.2, "rate_over_that_with_D_for_every_moving_H": 1.1}}, "electrons_in_HSE06": {"gap of Si, eV": 1.13, "start": {"iao_charges": {"H209": -0.06, "Si102": 0.0, "Si97": 1.45}}, "top": {"iao_charges": {"H209": -0.1, "Si102": -0.09, "Si97": 1.61}, "localised orbitals over the valence edge of Si": [{"eV": -0.17, "spin": "both", "filling": 1.0, "largest_shares": {"Si102": 0.17, "Si91": 0.04, "H209": 0.04, "Si94": 0.04}}]}, "end": {"iao_charges": {"H209": -0.18, "Si102": -0.02, "Si97": 1.67}, "localised orbitals over the valence edge of Si": [{"eV": -0.18, "spin": "both", "filling": 1.0, "largest_shares": {"Si102": 0.22, "Si91": 0.06, "Si94": 0.05, "Si81": 0.04}}]}}, "ends_in_HSE06": {"start": [{"atom": "H209", "bonds_angstrom": {"Si102": 1.473}}, {"atom": "Si102", "bonds_angstrom": {"H209": 1.473, "Si91": 2.33, "Si97": 2.335, "Si94": 2.343}, "bond_angles_degrees": [101.0, 108.7, 109.7, 110.9, 112.9, 113.2]}, {"atom": "Si97", "bonds_angstrom": {"O197": 1.616, "O107": 1.618, "O108": 1.627, "Si102": 2.335}, "bond_angles_degrees": [96.9, 106.1, 106.5, 112.4, 117.1, 118.1]}], "end": [{"atom": "H209", "bonds_angstrom": {"Si97": 1.556, "Si102": 1.708}, "bond_angles_degrees": [149.9]}, {"atom": "Si102", "bonds_angstrom": {"H209": 1.708, "Si91": 2.334, "Si94": 2.349}, "bond_angles_degrees": [92.2, 101.1, 108.3]}, {"atom": "Si97", "bonds_angstrom": {"H209": 1.556, "O107": 1.583, "O197": 1.594, "O108": 1.601}, "bond_angles_degrees": [99.1, 100.4, 106.7, 110.1, 118.4, 123.3]}]}, "near_atoms_in_HSE06_angstrom": {"start": {"H209": [-0.91, 0.68, 0.32], "Si102": [-0.5, 0.28, -1.04], "Si97": [1.09, -1.35, -0.56], "O197": [0.57, -2.11, 0.77], "O108": [2.61, -0.76, -0.56], "O107": [1.33, -2.5, -1.68], "Si91": [0.5, 2.02, -2.23], "O177": [0.95, -0.77, 2.92], "Si138": [0.31, -2.12, 2.36], "Si94": [-2.23, -0.69, -2.29], "O152": [-3.06, 1.08, 1.11], "O191": [-1.06, 3.07, 1.15], "O173": [-1.28, -2.19, 2.73], "Si90": [3.32, -0.4, -2.05], "Si125": [-2.63, 2.65, 1.34], "Si101": [-3.34, -2.21, -0.89], "O171": [-3.86, -1.36, 0.4], "Si81": [1.84, 0.68, -3.58], "Si89": [0.27, -3.51, -2.42], "Si123": [-4.3, 0.04, 1.08], "Si86": [-1.0, -2.06, -3.74], "Si88": [-0.95, 3.42, -3.47], "H106": [3.38, -3.7, -0.2], "Si85": [-3.64, 0.79, -3.46]}, "top, those over 0.1 Å from the start": {"H209": [0.0, 0.0, 0.0], "Si102": [-0.96, 0.8, -0.99], "Si97": [1.0, -1.25, -0.5], "O108": [2.48, -0.63, -0.56], "O107": [1.08, -2.22, -1.76], "O152": [-3.06, 1.06, 1.22]}, "end, those over 0.1 Å from the start": {"H209": [0.2, -0.13, -0.31], "Si102": [-1.03, 0.86, -0.97], "Si97": [1.15, -1.35, -0.43], "O197": [0.63, -2.2, 0.82], "O107": [1.09, -2.23, -1.75], "O152": [-3.08, 1.08, 1.26], "O191": [-1.03, 3.12, 1.25]}}, "other_routes_in_r²SCAN": ["Its end relaxed to the start's bonds, or most of the way.", "Its end relaxed to the start's bonds, or most of the way."], "run_times": ["r²SCAN relaxation in our DFT code (208 atoms): 37 s on 16 vCPUs (AMD EPYC).", "r²SCAN single point with a search for lower states in our DFT code, 4 runs (208 atoms): 67 to 425 s each on 16 vCPUs (AMD EPYC, Intel Xeon).", "sketches of the reaction's routes from a model of springs: 4 s on 2 vCPUs (Intel Xeon).", "searches for saddles and their ends with a learned potential, and not DFT (208 atoms): 12 s on one shared H100.", "r²SCAN single point in our DFT code, 4 runs (208 atoms): 33 to 58 s each on 16 vCPUs (Intel Xeon).", "r²SCAN relaxation of a reaction's end in our DFT code, 7 runs (208 atoms): 33 to 229 s each on 16 vCPUs (AMD EPYC, Intel Xeon).", "search of the reaction's routes with the learned potential PET-MAD (208 atoms): 699 s on 16 vCPUs (AMD EPYC).", "r²SCAN elastic band in our DFT code (208 atoms): 562 s on 16 vCPUs (AMD EPYC 9755).", "HSE06 relaxation in our DFT code (208 atoms): 17 s on one H200.", "HSE06 single point with a search for lower states in our DFT code (208 atoms): 27 s on one H200.", "HSE06 relaxation of a reaction's end in our DFT code, 2 runs (208 atoms): 251 to 362 s each on 16 vCPUs (Intel Xeon).", "HSE06 elastic band in our DFT code (208 atoms): 1,858 s on 16 vCPUs (AMD EPYC).", "HSE06 single point with a search for lower states in our DFT code, 3 runs (208 atoms): 1,278 to 1,883 s each on 16 vCPUs (AMD EPYC 9755, Intel Xeon, Intel Xeon 6975P-C).", "HISS single point with a search for lower states in our DFT code, 3 runs (208 atoms): 1,239 to 1,529 s each on 16 vCPUs (Intel Xeon, Intel Xeon 6975P-C).", "HISS single point with a search for lower states in our DFT code (208 atoms): 50 s on one H200.", "RPBE single point with a search for lower states in our DFT code, 4 runs (208 atoms): 53 to 76 s each on 16 vCPUs (AMD EPYC, Intel Xeon).", "r²SCAN displacements of hydrogen in our DFT code, 3 runs (208 atoms): 157 to 344 s each on 16 vCPUs (Intel Xeon, Intel Xeon Platinum 8488C)."]}